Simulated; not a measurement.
{"fragment": "Al(CH3)3", "formula": "AlC3H9", "covered_by": "acac*, 4 in the cell, or 2.5 a nm²", "abbreviations": {"acac": "acetylacetonate, C5H7O2"}, "face": "Ru(0001)", "about": "Part of a network of reactions for the thermal atomic layer deposition of Ru on itself. The slab was cut from the crystal at rev-vdW-DF2's lattice (a = 2.711, c = 4.276 Å), and is 6.4 Å thick, with its lowest 50% of atoms held. In rev-vdW-DF2's tests of this slab with Cl, CO and an adatom, a finer k-mesh than the energies' moved an energy of adsorption by up to 0.01 eV (0.5%), a wider cell (where the site was the same) by 0.01 eV (0.6%), and more held layers by 0.07 eV (3.3%), where the percentages are of those energies' mean size.", "method": "Plane-wave PAW DFT in our DFT code. rev-vdW-DF2 made the structures and vibrations, from starts that learned potentials proposed, and r²SCAN+rVV10, optB88-vdW and RPBE are single points on those structures. optB88-vdW is close kin to rev-vdW-DF2, so their agreement shows little. RPBE has no dispersion, so it binds large fragments too weakly, to the slab and to each other. A star marks what is adsorbed. Energies are electronic, with no zero-point energy unless they say so. PET-MAD ran with D3 dispersion. The slab is Ru100, with its lowest 50 atoms held, in a cell of 1.59 nm² by 25 Å, with a dipole correction. Its k-mesh is 2×2 shifted for structures and 3×3 shifted for energies, which are extrapolated from a Gaussian smearing of 0.2 eV. Each energy had a search for lower electronic states. rev-vdW-DF2's also tested for a magnet, and the other methods have spin only where it found one. In a bond or a structure the slab's atoms are marked (s) and the layer's (l), and z is from the slab's highest atom under the layer alone. Atoms count as bonded within 1.22 times the sum of their covalent radii plus 0.1 Å, and hollows of different stacking aren't told apart. Wavenumbers are with the slab held still, so by the reduced mass the stretch of a bond to one of its atoms is too low, by up to about half where that atom is much the lighter. The layer is held still too, so the stretch of a heavy atom's bond to one of its light atoms can be several times too low. The layer's copies are spectators, and whatever the equation names is added to them. Every structure has that same count, which stay whole on the slab but are arranged anew, and its energy is taken against the layer alone, as its own search arranged it, which needn't be the lowest way. What is added can squeeze the spectators into the rest of a small cell, which can cost more than on a wide face at this coverage. Only a metal atom that is added, bare or in a complex, may bond to spectators, and not if one of its ligands is their like. Any other bond to one counts as another species, and so as another step. Whether such a layer would form, or last at a process's temperature, isn't tested here.", "the_layer_alone_in_rev-vdW-DF2": {"copies_by_their_bonds": {"C to 1 Ru (×2); O to 1 Ru (×2)": 2, "C to 1 Ru (×3); O to 1 Ru; O to 2 Ru": 1, "C to 1 Ru; H to 1 Ru (×2); O to 1 Ru (×2)": 1}}, "known_errors": ["Against 9 binding energies of H, O and small molecules on Ru, Rh and Ir, derived from measurements, the mean absolute error was 0.33 eV (29% of the mean size) in rev-vdW-DF2, 0.49 (43%) in r²SCAN+rVV10, 0.33 (29%) in optB88-vdW and 0.29 (25%) in RPBE. In rev-vdW-DF2, all of them were too strong. RPBE's error is mostly that of NH₃ and two alkanes, which it binds too weakly or not at all. In rev-vdW-DF2, 7 differences between them of over 0.2 eV (0.61 on average) were 25% off, and 100% had the right sign. So rev-vdW-DF2 missed our pass mark (0.2 eV and 25%, with differences under 50% off and 85% right in sign). Trends between faces are barely tested. No measured case had a halogen, a precursor or a large ligand, or was on Mo or a compound.", "In all 26 whole reactions that were checked against tabulated enthalpies (of metal halides, carbonyls and RuO₄), all four methods put the way from the gaseous precursor to the film too far uphill, by a mean 1.6 to 1.9 eV a molecule (47% to 57% of the mean size). Their spread doesn't show this error, and how it's shared among the steps is unknown.", "That check is of clean faces. Among spectators only two values were checked, water's binding among O on Ru and CO's barrier to burning among O on Rh (with 0.44 of a layer, against the measured 0.5), and the mean absolute error was 0.18 eV (20% of the mean size) in rev-vdW-DF2, 0.33 (37%) in r²SCAN+rVV10, 0.18 (21%) in optB88-vdW and 0.27 (30%) in RPBE. These are too few for a pass.", "A lower arrangement may exist. A fragment that is no step's reactant has seldom had such a start.", "Of 161 random states and tops on covered faces, a search twice as long from another seed found one lower by over 0.1 eV for 29 (18%), by 1.12 eV at most, and only a higher one for 25. It found one for 1 of the 2 that had none.", "In 14 random cases with no spin in the narrower cells, VASP's r²SCAN+rVV10 gave the saddles' heights over their two ends within 0.008 eV of this program's on average (1.0% of their mean size), and 0.04 eV at worst."], "search": "The learned potential PET-MAD relaxed 56 starts, and then 48 changes to the lowest. The starts brought the free molecule down onto the layer or into a hole in it, or took its poses from the clean face, so a lower form may lie behind a barrier. Some were set aside, as it broke up (1 start). Another learned potential relaxed the lowest again. DFT relaxed 5 of the proposed structures.", "reaction": "Al(CH3)3(g) → Al(CH3)3*", "its_energy_eV": {"covered": {"rev-vdW-DF2": -1.04, "r²SCAN+rVV10": -1.23, "optB88-vdW": -1.46, "RPBE": -0.23, "range": "1.23 eV, 124% of their mean size (0.42 eV without RPBE)", "signs": "agree"}, "clean": {"rev-vdW-DF2": -1.86, "r²SCAN+rVV10": -2.34, "optB88-vdW": -1.74, "RPBE": -0.36}}, "rise_from_the_clean_face_eV": {"rev-vdW-DF2": 0.82, "r²SCAN+rVV10": 1.1, "optB88-vdW": 0.28, "RPBE": 0.12, "range": "0.98 eV, 169% of their mean size (0.82 eV without RPBE)", "signs": "agree"}, "entrance": "PET-MAD pressed the molecule through the layer onto the slab and lifted it off in several ways, and DFT relaxed only the highest point of the lowest one or two, with the height of its centre held and springs that keep its bonds from stretching far, which can raise it. A point whose layer then moved by over 0.8 Å is passed over, so the easiest way in may be lower. It lay 6.2 Å from the slab, and at -0.07 eV against the free molecule in rev-vdW-DF2. So no clear barrier over the gas was seen, but the potential may hide one further in. The layer moved by up to 0.7 Å in that relaxation, so a point further in may lie higher.", "in_rev-vdW-DF2": {"bonded": "no bond to the slab; Al to a spectator's O", "bonded_on_the_clean_face": "Al to 3 Ru; C to 1 Ru (×3)", "bonds_to_the_slab_Å": "none, and the nearest contact is 2.04 Å", "own_bonds_Å": {"Al1–C2": 1.99, "Al1–C6": 1.99, "Al1–C10": 2.03}, "bader_charge_e": 0.13, "bader_charges_e": {"Al1": 2.34, "C2": -0.68, "C6": -0.67, "C10": -0.66}, "work_function_eV": {"the_layer_alone": 3.63, "with_it": 3.7}, "wavenumbers_cm-1": "66 81 94 118 131 146 161 172 195 213 253 298 500 551 566 573 603 636 658 698 760 944 1160 1172 1347 1365 1395 1399 1405 1410 2621 2816 2888 2912 2955 2967 2968 2998 3011", "to_the_nearest_spectators_Å": ["Al1–O(l) 1.88", "H4–H(l) 2.65", "H11–H(l) 3.00"], "structure_Å": "Al1 0.00 0.00 3.45; C2 -1.93 0.18 3.87; H3 -2.16 1.11 4.41; H4 -2.55 0.18 2.95; H5 -2.29 -0.65 4.50; C6 1.09 -0.74 4.94; H7 0.80 -0.25 5.89; H8 2.18 -0.60 4.83; H9 0.93 -1.82 5.10; C10 0.75 1.61 2.48; H11 1.25 2.46 2.97; H12 1.51 1.08 1.83; H13 -0.14 2.00 1.93; O(l) 0.15 -1.16 1.98; H(l) -3.49 2.63 2.56; H(l) 1.60 5.42 2.67"}, "notes": ["Some of the clean face's values are from a cell of another width.", "Al(CH3)3* is bound differently on the clean face (Al to 3 Ru; C to 1 Ru (×3)), so the two faces' values are of unlike states."], "doubts": ["Some of these results are doubtful; see the notes after them."], "notes_on_the_results": {"doubts": ["In rev-vdW-DF2 1 of 5 starts of Al(CH3)3* didn't stay as they were. The lowest of those became Al(CH3)2* + CH3*, 0.85 eV below the given state, which may be short-lived.", "In rev-vdW-DF2 2 of 5 starts of Al(CH3)3* on the clean face didn't stay as they were. The lowest of those became Al(CH3)* + 2 CH3*, 0.56 eV below the given state, which may be short-lived."]}, "run_times": ["a search for a fragment's layers with the learned potential PET-MAD (226 atoms): 8,138 s on 16 vCPUs (AMD EPYC).", "anneals by molecular dynamics, and relaxations with a learned potential, and not DFT (156 atoms): 108 s on one shared H100.", "relaxations with a learned potential, and not DFT, 2 runs (156 to 169 atoms): 3 to 7 s each on one shared H100.", "rev-vdW-DF2 relaxation of a slab in our DFT code, 9 runs (156 to 169 atoms): 301 to 1,219 s each on 16 vCPUs (AMD EPYC, Intel Xeon).", "a run of our DFT code that needed more memory, 3 runs (156 to 169 atoms): 264 to 429 s each on 16 vCPUs (AMD EPYC).", "rev-vdW-DF2 single point on a slab in our DFT code, with a search for lower electronic states, 3 runs (156 to 169 atoms): 546 to 1,823 s each on 32 vCPUs (AMD EPYC, Intel Xeon).", "a search for a fragment's poses with the learned potential PET-MAD (113 atoms): 1,029 s on 16 vCPUs (AMD EPYC).", "a search for a fragment's poses among spectators with the learned potential PET-MAD (169 atoms): 2,725 s on 16 vCPUs (AMD EPYC).", "rev-vdW-DF2 single point on a slab in our DFT code, with a search for lower electronic states, 4 runs (156 to 169 atoms): 96 to 1,573 s each on 16 vCPUs (AMD EPYC, Intel Xeon).", "r²SCAN+rVV10 single point on a slab in our DFT code, with a search for lower electronic states, 4 runs (156 to 169 atoms): 470 to 1,087 s each on 16 vCPUs (AMD EPYC, Intel Xeon).", "optB88-vdW single point on a slab in our DFT code, with a search for lower electronic states, 4 runs (156 to 169 atoms): 149 to 530 s each on 16 vCPUs (AMD EPYC, Intel Xeon).", "RPBE single point on a slab in our DFT code, with a search for lower electronic states, 4 runs (156 to 169 atoms): 108 to 252 s each on 16 vCPUs (AMD EPYC, Intel Xeon).", "rev-vdW-DF2 force constants of an adsorbate by finite differences in our DFT code, 3 runs (169 atoms): 1,035 to 1,698 s each on 16 vCPUs (AMD EPYC, Intel Xeon).", "rev-vdW-DF2 relaxation with a molecule's height held in our DFT code, with the learned potential PET-MAD choosing the steps, 2 runs (169 atoms): 528 to 1,019 s each on 16 vCPUs (AMD EPYC, Intel Xeon)."]}